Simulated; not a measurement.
{"material": "P4₂/mnm TaO₂(110) on Fm-3m TaN(100)", "family": "joints between two conductors", "design": {"substrate": "TaN Fm-3m", "film": "TaO2", "fit": 1}, "method": "One abrupt interface between two stoichiometric slabs in vacuum, at 0 K, with the film strained to the substrate. Indices are on the axes of each space group's standard setting. Each crystal was relaxed beforehand in r²SCAN+rVV10 in VASP. The learned potential PET-MAD ranked its faces and endings, and with D3 chose the arrangement, and but for magnetic metals and some other magnets set the film's thinning and inner displacements and each slab's far face, which DFT holds as they are. r²SCAN+rVV10 in our DFT code (PAW, 480 eV, dipole correction) relaxed up to 6 Å on each side of the interface, and the same atoms of each slab alone, for up to three pairs of endings. The values are those of the pair with the highest work of separation less the cost of its two cuts, which is the potential's less what the bare slabs gain in DFT.", "check_against_measurements": {"summary": "The works were compared with published values for 30 pairs. The 6 pairs of solid elements, whose values rest on estimated surface energies, were 0.27 J/m² off (root mean square), but the 24 of a metal on a carbide, nitride or boride, mostly measured as liquid drops and then raised by 28% (the median by which the solid metals' calculated surface energies exceed their liquids' measured surface tensions), were 1.3 J/m² too high on average, and their differences hardly beat predicting none (1.15 against 1.26 J/m²). The work functions of 41 faces, nearly all of elements, were 0.31 eV off, and 0.11 eV too low on average. Works between other compounds, and the distance, are unchecked. About a fifth of the library was added after this comparison: most of its magnets, ordered alloys and semimetals, every crystal of over 24 atoms, and those with Pr, Nd or a noble gas.", "properties": {"work of separation": {"bar": "missed, with an error in a change of 1.18 J/m², against a bar of 0.45 and 1.44 for predicting no change", "least_change_taken_as_resolved": "1.45 J/m²"}, "contact potential": {"bar": "missed, with an error in a change of 0.41 eV, against a bar of 0.30 and 0.82 for predicting no change", "least_change_taken_as_resolved": "0.45 eV"}}}, "warnings": ["Nothing tests how far the two crystals would react in time, or whether this interface could be grown. Other faces, endings or oxygen contents can give very different values."], "substrate": {"formula": "TaN", "space_group": "Fm-3m", "lattice_lengths_A": [4.389, 4.389, 4.389], "face": "(100)", "cells_in_the_ending": 1, "outer_planes_before_relaxing": "TaN, TaN at 2.2 Å", "on_the_relaxed_bare_face": "each element's outermost atom lies at a depth of 0.0 Å for N and 0.4 Å for Ta", "bare_work_function_eV": 3.12}, "film": {"formula": "TaO2", "space_group": "P4_2/mnm", "lattice_lengths_A": [4.948, 4.948, 2.853], "face": "(110)", "cells_in_the_ending": 1, "outer_planes_before_relaxing": "O, Ta₂O₂ at 1.5 Å", "on_the_relaxed_bare_face": "each element's outermost atom lies at a depth of 0.0 Å for O and 1.4 Å for Ta", "note": "The lattice lengths are the unstrained crystal's, and the bare levels the strained film's.", "bare_work_function_eV": 4.67}, "fit": "5 cells of TaO₂(110) on 10 of TaN(100), with [1-10] along [01-3], in 96.3 Å² and 240 atoms; the film is strained by −0.8% and −2.7% in the plane and +1.1% along its normal", "values": {"work_of_separation_J_per_m2": 1.86, "shortest_distance_across_A": 2.04, "contact_potential_eV": 1.55}, "standard_errors": {}, "definitions": {"work_of_separation_J_per_m2": "The energy to part the interface into two relaxed slabs, with the film still strained.", "shortest_distance_across_A": "The shortest distance between an atom of the substrate and one of the film.", "contact_potential_eV": "The film's work function less the substrate's, on the bare faces that join."}, "search": ["the learned potential PET-MAD, with D3's dispersion, relaxed 32 placings, and has a work of separation of 1.46 J/m² for this one", "TaN ends, before relaxing and in one cell of its face, in TaN, TaN at 2.2 Å", "TaO₂ ends, before relaxing and in one cell of its face, in O, Ta₂O₂ at 1.5 Å"], "other_endings": [], "bonding": "shortest distance across 2.04 Å (O–Ta, the film's atom first); contacts within 1.17 times their covalent radii and 0.7 Å of both atoms' shortest: O–Ta 6.2 per nm² at 2.04–2.19 Å, Ta–N 2.1 per nm² at 2.04–2.07 Å, Ta–Ta 2.1 per nm² at 3.26–3.29 Å", "structure": {"cell_A": [[3.103, 6.206, 0.0], [-12.413, 6.206, 0.0], [0.0, 0.0, 40.32]], "symbols": "Ta N Ta N Ta N Ta N Ta N Ta N Ta N Ta N Ta N Ta N Ta N Ta N Ta N Ta N Ta N Ta N Ta N Ta N Ta N Ta N Ta N Ta N Ta N Ta N Ta N Ta N Ta N Ta N Ta N Ta N Ta N Ta N Ta N Ta N Ta N Ta N Ta N Ta N Ta N Ta N Ta N Ta N Ta N Ta N Ta N Ta N Ta N Ta N Ta N Ta N Ta N Ta N Ta N Ta N Ta N Ta N Ta N Ta N Ta N Ta N O Ta Ta O O O O Ta Ta O O O O Ta Ta O O O O Ta Ta O O O O Ta Ta O O O O Ta Ta O O O O Ta Ta O O O O Ta Ta O O O O Ta Ta O O O O Ta Ta O O O O Ta Ta O O O O Ta Ta O O O O Ta Ta O O O O Ta Ta O O O O Ta Ta O O O O Ta Ta O O O O Ta Ta O O O O Ta Ta O O O O Ta Ta O O O O Ta Ta O O O", "substrate_atoms": 120, "positions_from_the_learned_potential_A": [[-8.04, 7.65, 7.22], [-9.59, 6.11, 6.86], [-9.55, 6.13, 9.14], [-8.0, 7.68, 9.4], [-8.05, 7.67, 11.61], [-9.61, 6.11, 11.4], [-9.55, 6.21, 13.64], [-8.02, 7.78, 13.88], [-8.15, 7.82, 16.2], [-9.53, 6.16, 15.85], [-9.07, 6.2, 18.96], [-7.8, 7.7, 18.2], [-8.04, 10.76, 7.22], [-9.59, 9.21, 6.86], [-9.55, 9.23, 9.14], [-8.0, 10.79, 9.4], [-8.05, 10.77, 11.61], [-9.61, 9.22, 11.4], [-9.56, 9.32, 13.59], [-7.94, 10.82, 13.85], [-8.02, 10.85, 16.25], [-9.5, 9.35, 15.7], [-10.13, 9.05, 18.74], [-7.59, 11.16, 18.21], [-4.93, 4.55, 7.22], [-3.38, 9.21, 6.86], [-3.34, 9.23, 9.14], [-4.89, 4.58, 9.4], [-4.95, 4.57, 11.61], [-3.4, 9.22, 11.4], [-3.48, 9.32, 13.61], [-4.96, 4.63, 13.83], [-4.94, 4.58, 16.0], [-3.31, 9.16, 15.85], [-3.23, 9.27, 18.11], [-4.85, 4.62, 19.15], [-4.93, 7.65, 7.22], [-6.48, 6.11, 6.86], [-6.44, 6.13, 9.14], [-4.89, 7.68, 9.4], [-4.95, 7.67, 11.61], [-6.51, 6.11, 11.4], [-6.51, 6.23, 13.61], [-4.81, 7.59, 13.79], [-4.99, 7.8, 15.97], [-6.52, 6.24, 15.9], [-6.27, 5.99, 18.19], [-4.79, 7.62, 18.03], [-8.04, 4.55, 7.22], [-6.48, 9.21, 6.86], [-6.44, 9.23, 9.14], [-8.0, 4.58, 9.4], [-8.05, 4.57, 11.61], [-6.51, 9.22, 11.4], [-6.38, 9.23, 13.65], [-8.04, 4.7, 13.89], [-7.95, 4.56, 16.1], [-6.53, 9.32, 15.87], [-6.27, 9.31, 18.12], [-7.85, 4.57, 18.33], [-1.83, 4.55, 7.22], [-3.38, 3.0, 6.86], [-3.34, 3.02, 9.14], [-1.79, 4.58, 9.4], [-1.84, 4.57, 11.61], [-3.4, 3.01, 11.4], [-3.35, 3.09, 13.59], [-1.69, 4.47, 13.85], [-1.84, 4.57, 16.02], [-3.4, 2.98, 15.83], [-3.47, 3.17, 18.04], [-2.05, 4.44, 19.18], [-1.83, 7.65, 7.22], [-3.38, 6.11, 6.86], [-3.34, 6.13, 9.14], [-1.79, 7.68, 9.4], [-1.84, 7.67, 11.61], [-3.4, 6.11, 11.4], [-3.23, 6.05, 13.62], [-1.87, 7.82, 13.73], [-1.76, 7.53, 15.85], [-3.43, 6.17, 15.86], [-3.37, 5.9, 18.05], [-1.84, 7.65, 17.9], [-11.14, 7.65, 7.22], [2.83, 6.11, 6.86], [2.87, 6.13, 9.14], [-11.1, 7.68, 9.4], [-11.15, 7.67, 11.61], [2.8, 6.11, 11.4], [2.91, 6.16, 13.62], [-11.04, 7.71, 13.91], [-10.97, 7.78, 16.2], [2.93, 6.22, 15.85], [2.66, 6.11, 18.14], [-11.55, 7.69, 18.22], [1.27, 4.55, 7.22], [-0.28, 3.0, 6.86], [-0.24, 3.02, 9.14], [1.31, 4.58, 9.4], [1.26, 4.57, 11.61], [-0.3, 3.01, 11.4], [-0.14, 2.98, 13.62], [1.3, 4.67, 13.88], [1.37, 4.54, 16.17], [-0.22, 3.0, 15.89], [-0.61, 3.11, 18.19], [1.04, 4.47, 18.34], [-1.83, 1.45, 7.22], [-0.28, 6.11, 6.86], [-0.24, 6.13, 9.14], [-1.79, 1.48, 9.4], [-1.84, 1.46, 11.61], [-0.3, 6.11, 11.4], [-0.33, 6.18, 13.64], [-1.8, 1.5, 13.81], [-1.79, 1.45, 16.02], [-0.18, 6.04, 15.92], [-0.5, 6.02, 18.18], [-2.08, 1.43, 18.09], [-9.75, 7.52, 33.46], [-8.19, 10.61, 31.82], [-10.99, 8.13, 32.17], [-10.06, 9.98, 32.31], [-11.91, 6.28, 32.31], [-9.75, 7.51, 30.66], [-8.21, 10.6, 29.98], [-9.75, 7.5, 28.49], [-9.44, 11.23, 28.41], [-11.67, 6.78, 28.59], [-10.33, 9.47, 28.58], [-8.2, 10.61, 26.93], [-9.75, 7.51, 26.46], [-8.26, 10.63, 24.95], [-10.95, 8.07, 24.91], [-10.14, 9.88, 24.95], [-11.88, 6.37, 25.11], [-9.81, 7.33, 23.41], [-8.07, 10.76, 23.02], [-9.66, 7.72, 21.33], [-9.4, 11.25, 21.52], [-11.54, 6.89, 21.42], [-10.36, 9.57, 22.06], [-8.76, 9.73, 20.19], [0.18, 2.55, 33.46], [1.74, 5.65, 31.82], [-1.06, 3.17, 32.17], [-0.13, 5.01, 32.31], [-1.98, 1.32, 32.31], [0.18, 2.55, 30.66], [1.72, 5.64, 29.98], [0.18, 2.54, 28.49], [0.49, 6.26, 28.41], [-1.74, 1.82, 28.59], [-0.4, 4.51, 28.58], [1.73, 5.65, 26.93], [0.18, 2.54, 26.46], [1.71, 5.66, 24.96], [-1.15, 3.2, 24.88], [-0.19, 4.92, 24.94], [-1.98, 1.43, 25.03], [0.1, 2.47, 23.5], [1.91, 5.91, 23.04], [0.31, 2.63, 21.4], [0.69, 6.35, 21.5], [-1.67, 1.95, 21.44], [-0.26, 4.6, 21.59], [2.04, 5.97, 20.07], [-2.3, 3.79, 33.46], [-0.74, 6.89, 31.82], [-3.54, 4.41, 32.17], [-2.61, 6.25, 32.31], [-4.46, 2.56, 32.31], [-2.3, 3.79, 30.66], [-0.76, 6.88, 29.98], [-2.31, 3.78, 28.49], [-2.0, 7.51, 28.41], [-4.22, 3.06, 28.59], [-2.88, 5.75, 28.58], [-0.75, 6.89, 26.93], [-2.31, 3.78, 26.46], [-0.73, 6.87, 24.9], [-3.55, 4.39, 24.86], [-2.66, 6.2, 24.94], [-4.44, 2.61, 24.98], [-2.26, 3.87, 23.33], [-0.71, 6.96, 22.89], [-2.09, 3.88, 21.14], [-2.0, 7.63, 21.42], [-4.03, 3.16, 21.29], [-2.96, 5.82, 21.34], [-0.67, 6.76, 20.11], [-4.78, 5.03, 33.46], [-3.22, 8.13, 31.82], [-6.02, 5.65, 32.17], [-5.1, 7.49, 32.31], [-6.94, 3.8, 32.31], [-4.78, 5.03, 30.66], [-3.24, 8.12, 29.98], [-4.79, 5.02, 28.49], [-4.48, 8.75, 28.41], [-6.7, 4.3, 28.59], [-5.36, 6.99, 28.58], [-3.24, 8.13, 26.93], [-4.79, 5.02, 26.46], [-3.31, 8.15, 24.95], [-5.96, 5.57, 24.86], [-5.2, 7.39, 24.89], [-6.94, 3.9, 25.05], [-4.83, 4.94, 23.31], [-3.1, 8.23, 23.0], [-4.88, 5.09, 21.15], [-4.42, 8.74, 21.52], [-6.78, 4.37, 21.45], [-5.35, 7.02, 21.6], [-3.18, 8.45, 19.99], [-7.26, 6.27, 33.46], [-5.71, 9.37, 31.82], [-8.51, 6.89, 32.17], [-7.58, 8.73, 32.31], [-9.43, 5.04, 32.31], [-7.27, 6.27, 30.66], [-5.72, 9.36, 29.98], [-7.27, 6.26, 28.49], [-6.96, 9.99, 28.41], [-9.19, 5.54, 28.59], [-7.84, 8.23, 28.58], [-5.72, 9.37, 26.93], [-7.27, 6.27, 26.46], [-5.7, 9.35, 24.89], [-8.56, 6.88, 24.92], [-7.65, 8.67, 24.92], [-9.43, 5.09, 25.08], [-7.34, 6.11, 23.49], [-5.72, 9.57, 22.91], [-7.28, 6.3, 21.34], [-7.11, 9.96, 21.45], [-9.27, 5.56, 21.04], [-7.75, 8.16, 21.94], [-5.89, 9.15, 20.14]], "relaxed_positions_A": [[-8.04, 7.65, 7.22], [-9.59, 6.11, 6.86], [-9.55, 6.13, 9.14], [-8.0, 7.68, 9.4], [-8.05, 7.67, 11.61], [-9.61, 6.11, 11.4], [-9.56, 6.22, 13.64], [-7.95, 7.72, 13.92], [-8.15, 7.8, 16.24], [-9.53, 6.15, 15.85], [-9.01, 6.22, 18.93], [-7.68, 7.6, 18.19], [-8.04, 10.76, 7.22], [-9.59, 9.21, 6.86], [-9.55, 9.23, 9.14], [-8.0, 10.79, 9.4], [-8.05, 10.77, 11.61], [-9.61, 9.22, 11.4], [-9.48, 9.26, 13.59], [-7.93, 10.81, 13.86], [-7.95, 10.81, 16.32], [-9.46, 9.31, 15.69], [-10.08, 9.02, 18.72], [-7.54, 11.28, 18.22], [-4.93, 4.55, 7.22], [-3.38, 9.21, 6.86], [-3.34, 9.23, 9.14], [-4.89, 4.58, 9.4], [-4.95, 4.57, 11.61], [-3.4, 9.22, 11.4], [-3.46, 9.38, 13.62], [-4.93, 4.64, 13.87], [-4.89, 4.6, 16.08], [-3.25, 9.2, 15.87], [-3.17, 9.29, 18.1], [-4.74, 4.6, 19.13], [-4.93, 7.65, 7.22], [-6.48, 6.11, 6.86], [-6.44, 6.13, 9.14], [-4.89, 7.68, 9.4], [-4.95, 7.67, 11.61], [-6.51, 6.11, 11.4], [-6.43, 6.2, 13.62], [-4.76, 7.63, 13.78], [-4.94, 7.86, 15.9], [-6.44, 6.2, 15.93], [-6.15, 5.97, 18.25], [-4.74, 7.64, 17.98], [-8.04, 4.55, 7.22], [-6.48, 9.21, 6.86], [-6.44, 9.23, 9.14], [-8.0, 4.58, 9.4], [-8.05, 4.57, 11.61], [-6.51, 9.22, 11.4], [-6.37, 9.25, 13.63], [-8.04, 4.73, 13.91], [-8.01, 4.54, 16.1], [-6.57, 9.24, 15.85], [-6.18, 9.31, 18.08], [-7.76, 4.62, 18.37], [-1.83, 4.55, 7.22], [-3.38, 3.0, 6.86], [-3.34, 3.02, 9.14], [-1.79, 4.58, 9.4], [-1.84, 4.57, 11.61], [-3.4, 3.01, 11.4], [-3.34, 3.2, 13.59], [-1.64, 4.45, 13.89], [-1.76, 4.51, 16.08], [-3.33, 3.02, 15.85], [-3.43, 3.15, 18.05], [-2.04, 4.47, 19.16], [-1.83, 7.65, 7.22], [-3.38, 6.11, 6.86], [-3.34, 6.13, 9.14], [-1.79, 7.68, 9.4], [-1.84, 7.67, 11.61], [-3.4, 6.11, 11.4], [-3.22, 6.02, 13.62], [-1.83, 7.8, 13.68], [-1.65, 7.56, 15.76], [-3.35, 6.14, 15.87], [-3.28, 5.96, 18.05], [-1.77, 7.65, 17.84], [-11.14, 7.65, 7.22], [2.83, 6.11, 6.86], [2.87, 6.13, 9.14], [-11.1, 7.68, 9.4], [-11.15, 7.67, 11.61], [2.8, 6.11, 11.4], [2.91, 6.15, 13.65], [-11.01, 7.69, 13.95], [-10.95, 7.76, 16.3], [2.96, 6.15, 15.9], [2.6, 6.04, 18.14], [-11.59, 7.71, 18.23], [1.27, 4.55, 7.22], [-0.28, 3.0, 6.86], [-0.24, 3.02, 9.14], [1.31, 4.58, 9.4], [1.26, 4.57, 11.61], [-0.3, 3.01, 11.4], [-0.13, 2.9, 13.63], [1.34, 4.59, 13.88], [1.44, 4.44, 16.21], [-0.21, 2.93, 15.92], [-0.56, 3.15, 18.28], [1.05, 4.46, 18.44], [-1.83, 1.45, 7.22], [-0.28, 6.11, 6.86], [-0.24, 6.13, 9.14], [-1.79, 1.48, 9.4], [-1.84, 1.46, 11.61], [-0.3, 6.11, 11.4], [-0.29, 6.09, 13.67], [-1.86, 1.5, 13.73], [-1.83, 1.39, 15.86], [-0.14, 5.95, 15.94], [-0.43, 6.02, 18.16], [-1.98, 1.4, 17.98], [-9.68, 7.53, 33.45], [-8.13, 10.62, 31.81], [-10.93, 8.15, 32.16], [-10.0, 9.99, 32.3], [-11.85, 6.3, 32.3], [-9.69, 7.52, 30.65], [-8.15, 10.62, 29.97], [-9.69, 7.52, 28.48], [-9.38, 11.24, 28.4], [-11.61, 6.79, 28.58], [-10.26, 9.48, 28.57], [-8.14, 10.63, 26.92], [-9.69, 7.52, 26.45], [-8.18, 10.67, 24.93], [-10.88, 8.11, 24.9], [-10.06, 9.91, 24.94], [-11.82, 6.39, 25.09], [-9.76, 7.28, 23.42], [-8.02, 10.77, 23.0], [-9.64, 7.7, 21.34], [-9.36, 11.23, 21.49], [-11.5, 6.88, 21.45], [-10.26, 9.57, 22.08], [-8.7, 9.8, 20.12], [0.25, 2.56, 33.45], [1.8, 5.66, 31.81], [-1.0, 3.18, 32.16], [-0.07, 5.02, 32.3], [-1.92, 1.33, 32.3], [0.24, 2.56, 30.65], [1.78, 5.65, 29.97], [0.24, 2.55, 28.48], [0.55, 6.28, 28.4], [-1.68, 1.83, 28.58], [-0.33, 4.52, 28.57], [1.79, 5.66, 26.92], [0.24, 2.55, 26.45], [1.78, 5.67, 24.95], [-1.07, 3.2, 24.88], [-0.12, 4.94, 24.95], [-1.92, 1.44, 25.01], [0.18, 2.51, 23.48], [1.93, 5.87, 23.02], [0.36, 2.65, 21.37], [0.68, 6.41, 21.53], [-1.63, 1.97, 21.56], [-0.22, 4.64, 21.63], [2.04, 6.02, 20.12], [-2.24, 3.81, 33.45], [-0.68, 6.9, 31.81], [-3.48, 4.42, 32.16], [-2.55, 6.27, 32.3], [-4.4, 2.57, 32.3], [-2.24, 3.8, 30.65], [-0.7, 6.89, 29.97], [-2.25, 3.79, 28.48], [-1.94, 7.52, 28.4], [-4.16, 3.07, 28.58], [-2.82, 5.76, 28.57], [-0.69, 6.9, 26.92], [-2.25, 3.8, 26.45], [-0.68, 6.89, 24.93], [-3.49, 4.4, 24.86], [-2.6, 6.21, 24.96], [-4.38, 2.63, 24.99], [-2.2, 3.9, 23.36], [-0.69, 6.97, 22.95], [-2.03, 3.9, 21.12], [-1.9, 7.64, 21.42], [-3.97, 3.15, 21.27], [-2.88, 5.87, 21.3], [-0.6, 6.77, 20.05], [-4.72, 5.05, 33.45], [-3.16, 8.14, 31.81], [-5.96, 5.66, 32.16], [-5.04, 7.51, 32.3], [-6.88, 3.81, 32.3], [-4.72, 5.04, 30.65], [-3.18, 8.13, 29.97], [-4.73, 5.04, 28.48], [-4.42, 8.76, 28.4], [-6.64, 4.31, 28.58], [-5.3, 7.0, 28.57], [-3.17, 8.14, 26.92], [-4.73, 5.04, 26.45], [-3.25, 8.18, 24.93], [-5.92, 5.62, 24.87], [-5.15, 7.42, 24.92], [-6.87, 3.92, 25.06], [-4.76, 4.97, 23.34], [-3.0, 8.23, 22.99], [-4.82, 5.13, 21.13], [-4.36, 8.74, 21.52], [-6.7, 4.35, 21.5], [-5.29, 7.05, 21.7], [-3.13, 8.44, 19.98], [-7.2, 6.29, 33.45], [-5.64, 9.38, 31.81], [-8.44, 6.91, 32.16], [-7.52, 8.75, 32.3], [-9.36, 5.06, 32.3], [-7.21, 6.28, 30.65], [-5.66, 9.38, 29.97], [-7.21, 6.28, 28.48], [-6.9, 10.0, 28.4], [-9.12, 5.55, 28.58], [-7.78, 8.24, 28.57], [-5.66, 9.38, 26.92], [-7.21, 6.28, 26.45], [-5.62, 9.39, 24.86], [-8.47, 6.92, 24.92], [-7.58, 8.7, 24.91], [-9.36, 5.12, 25.08], [-7.28, 6.12, 23.47], [-5.68, 9.58, 22.9], [-7.19, 6.3, 21.35], [-7.06, 9.97, 21.41], [-9.22, 5.54, 21.0], [-7.72, 8.2, 21.92], [-5.81, 9.14, 20.13]], "largest_force_eV_per_A": 0.079}, "run_times": ["structure search with the learned potential PET-MAD and D3 (240 atoms): 654 s on 16 vCPUs (AMD EPYC).", "r²SCAN+rVV10 relaxation of a slab in our DFT code, 4 runs (120 to 240 atoms): 91 to 2,078 s each on 16 vCPUs (AMD EPYC, Intel Xeon).", "r²SCAN+rVV10 single point of a slab in our DFT code (240 atoms): 336 s on 60 vCPUs (Intel Xeon).", "r²SCAN+rVV10 single point of a slab in our DFT code, 2 runs (120 atoms): 83 to 184 s each on 16 vCPUs (AMD EPYC, Intel Xeon)."]}